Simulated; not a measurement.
{"formula": "Mn3Pd12Sn", "space_group": "P4/mmm", "property": "magnetic ground state among collinear orders", "method": {"name": "r²SCAN", "program": "dft", "known_error": "On metals of V to Ni other than oxides and halides in our tests, it told rightly whether a magnet has a net moment or is an antiferromagnet in 82 of 96, made strong magnets' net moments 14% too large on average, and gave moments to 13 of 22 that have no magnetic order. Its competing phases and elements may have used any of our builds. Put on one zero, their energies agreed within 0.13 meV per atom in nine of ten, but about one magnetic run in fifty ended in another state."}, "notes": ["The moments are spins alone, and a site's is that within a sphere whose radius is about 0.4 of its atom's shortest bond.", "A label such as Mn1 counts that element's sites, in the structure's order.", "The values with spin–orbit coupling rest on a further run, with no atom moved and the spins started along c. All the others leave it out.", "Moments that are too large can reverse the polarisation's sign, as they do in iron.", "In our tests r²SCAN made most magnetic metals' net moments too large, a few by over half. A weak moment can be several times too large, and even a large one may not be real."], "caution": "Some of these results are doubtful; see the notes after them.", "values": {"magnetic_order": "ferromagnetic", "kind_of_order_is_decided_in_this_method": true, "net_moment_μB_per_formula_unit": 14.77, "magnetisation_T": 0.71, "site_moments_μB": {"Mn1": 4.18, "Mn2": 4.19, "Pd1": 0.29, "Pd3": 0.21, "Pd4": 0.26, "Pd5": 0.11}, "spin_polarisation_at_fermi_level_percent": -31, "with_spin_orbit": {"sizes_of_spin_moments_μB": {"Mn": 4.18, "Pd": {"from": 0.01, "to": 0.27}}, "net_spin_moment_μB_per_formula_unit": 14.43}, "without_it_on_the_same_k_points": {"sizes_of_spin_moments_μB": {"Mn": 4.18, "Pd": {"from": 0.01, "to": 0.28}}, "net_spin_moment_μB_per_formula_unit": 14.49}, "list_of_orders": [{"order": "parallel spins", "energy_meV_per_magnetic_atom": 0}, {"order": "spins opposed in none of the Mn1–Mn2 pairs at 3.87 Å, none of the Mn1–Mn1 pairs at 3.93 Å and all of the Mn2–Mn2 pairs at 7.94 Å", "energy_meV_per_magnetic_atom": 7.9}, {"order": "spins opposed in none of the Mn1–Mn2 pairs at 3.87 Å, 1/4 of the Mn1–Mn1 pairs at 3.93 Å and none of the Mn2–Mn2 pairs at 7.94 Å", "energy_meV_per_magnetic_atom": 12.1}, {"order": "spins opposed in all of the Mn1–Mn2 pairs at 3.87 Å, none of the Mn1–Mn1 pairs at 3.93 Å and none of the Mn2–Mn2 pairs at 7.94 Å", "energy_meV_per_magnetic_atom": 31}]}, "structure": {"cell": {"a": 3.933, "c": 15.67}, "sites": [["Mn", "1a", 0, 0, 0], ["Mn", "2g", 0, 0, 0.2467], ["Pd", "1c", 0.5, 0.5, 0], ["Pd", "1d", 0.5, 0.5, 0.5], ["Pd", "2h", 0.5, 0.5, 0.2466], ["Pd", "4i", 0, 0.5, 0.1231], ["Pd", "4i", 0, 0.5, 0.3705], ["Sn", "1b", 0, 0, 0.5]], "relaxed_in": "r²SCAN", "starting_structure": "a calculated one from the Alexandria database"}, "ground_state": {"method": "r²SCAN", "program": "dft", "energy_above_hull_meV_per_atom": 10}, "notes_on_the_results": {"notes": ["By their coarse meshes of k-points, the list's energies can be several meV off.", "The polarisation is averaged over about 0.1 eV, and is negative since it favours the minority spin.", "This is the lowest state found from 14 collinear starts. The list's distances and energies, per Mn, are from rougher runs with fewer k-points, on the structure relaxed from parallel spins. With the full k-points, and relaxed only where that promised a gain, the best other state lies 4.4 meV per Mn higher. The list leaves out further states, from +42 up."]}}